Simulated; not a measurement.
{"formula": "Mg4ZrRh5", "space_group": "P4/mmm", "property": "relaxed structure and formation energy", "method": {"name": "r²SCAN", "program": "dft", "known_error": "On alloys and other crystals with few anions or none in our tests, it missed measured formation enthalpies by 0.05 eV per atom and volumes by 1.5% on average. Its competing phases and elements may have used any of our builds. Put on one zero, their energies agreed within 0.13 meV per atom in nine of ten, but about one magnetic run in fifty ended in another state."}, "notes": ["A learned potential took the relaxation's first steps, and DFT finished it. No distortion of lower symmetry was looked for, except any that an order of spins or orbitals brings, so the crystal may be unstable against one.", "The hull is built from a list of measured and predicted phases of these elements, in the same method. Most of those were relaxed by a learned potential and then loosely by DFT, which in a few left the potential's cell as it was.", "In our tests the cohesive energies of 22 transition metals missed by 0.4 eV per atom on average, and a compound carries its elements' errors in proportion.", "The states at the Fermi level are averaged over about 0.1 eV.", "A label such as Mg1 counts that element's sites, in the structure's order.", "The formation energy is relative to hcp Mg, ω-Zr (lower in r²SCAN than its usual form) and fcc Rh.", "Our list of phases has no other structure of this formula, so none was compared."], "values": {"formation_energy_eV_per_atom": -0.613, "energy_above_hull_meV_per_atom": 52, "cohesive_energy_eV_per_atom": 4.59, "band_gap_eV": 0.0, "states_at_fermi_level_per_eV_per_atom": 0.39, "unenhanced_sommerfeld_coefficient_mJ_per_K2_per_mol_of_atoms": 0.91, "density_g_per_cm3": 7.57, "volume_Å3_per_atom": 15.43, "magnetic_order": "none", "dimensions_of_bonding": 3, "is_polar": false, "nearest_neighbours_Å": {"Mg–Rh": 2.66, "Zr–Rh": 2.74}, "neighbours": {"Mg1": "8 Rh (4 at 2.66 and 4 at 2.78 Å), 5 Mg (1 at 2.97 and 4 at 3.17 Å) and 1 Zr at 3.21 Å", "Mg2": "8 Rh (4 at 2.70 and 4 at 2.71 Å) and 6 Mg (1 at 2.97, 1 at 3.01 and 4 at 3.17 Å)", "Zr": "8 Rh at 2.74 Å, 4 Zr at 3.17 Å and 2 Mg at 3.21 Å", "Rh1": "8 Mg at 2.70 Å and 6 Rh (2 at 3.04 and 4 at 3.17 Å)", "Rh2": "4 Zr at 2.74 Å, 4 Mg at 2.78 Å and 6 Rh (1 at 3.08, 1 at 3.14 and 4 at 3.17 Å)", "Rh3": "8 Mg (4 at 2.66 and 4 at 2.71 Å) and 6 Rh (1 at 3.04, 1 at 3.08 and 4 at 3.17 Å)"}, "lowest_mixture_of_other_formulas": [{"formula": "Mg5ZrRh6", "space_group": "Cmmm", "share_of_atoms": 0.6, "formation_energy_eV_per_atom": -0.637, "structure_is_from": "Alexandria"}, {"formula": "Mg3ZrRh4", "space_group": "P4/mmm", "share_of_atoms": 0.4, "formation_energy_eV_per_atom": -0.708, "structure_is_from": "OQMD"}], "energy_above_that_mixture_meV_per_atom": 52}, "structure": {"cell": {"a": 3.169, "c": 15.369}, "sites": [["Mg", "2g", 0, 0, 0.2091], ["Mg", "2g", 0, 0, 0.4021], ["Zr", "1a", 0, 0, 0], ["Rh", "1d", 0.5, 0.5, 0.5], ["Rh", "2h", 0.5, 0.5, 0.1022], ["Rh", "2h", 0.5, 0.5, 0.3025]], "relaxed_in": "r²SCAN", "before_relaxation": {"source": "a calculated one from the Alexandria database", "space_group": "P4/mmm", "cell": {"a": 3.191, "c": 15.543}, "sites": [["Mg", "2g", 0, 0, 0.2091], ["Mg", "2g", 0, 0, 0.4016], ["Zr", "1a", 0, 0, 0], ["Rh", "1d", 0.5, 0.5, 0.5], ["Rh", "2h", 0.5, 0.5, 0.1026], ["Rh", "2h", 0.5, 0.5, 0.3022]]}}, "notes_on_the_results": {"notes": ["No lower state came from starting with parallel or opposed spins."]}, "run_times": {"relaxation_and_ground_state": ["The learned potential PET-MAD, first guess at the structure, which DFT may not use (10 atoms): 12 s on 4 vCPUs (AMD EPYC).", "r²SCAN single point, 7 runs (10 atoms): from 10 s (50 k-points, spin-polarised) to 18 s (256 k-points, spin-polarised, light settings) on 4 vCPUs (AMD EPYC), summing to 1.7 min.", "r²SCAN single point, 4 runs (20 atoms, 128 k-points, spin-polarised, light settings): 9 to 15 s each on 16 vCPUs (AMD EPYC), summing to 49 s.", "r²SCAN relaxation (10 atoms, 288 k-points, 4 steps): 9 s on 16 vCPUs (AMD EPYC).", "r²SCAN single point with band energies (10 atoms, 288 k-points, bands at 162 k-points): 8 s on 16 vCPUs (AMD EPYC).", "Together these used 25 vCPU-minutes."]}}